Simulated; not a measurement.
{"formula": "PaOCl", "space_group": "R-3m", "property": "refractive index and optical absorption", "method": {"name": "r²SCAN+rVV10 by independent particles, moved to HSE06's gap, without excitons, local fields, phonons or spin–orbit coupling", "program": "dft", "known_error": "We have no test on magnets, and in our tests on 54 other crystals with direct gaps over 1.2 eV, it missed the refractive index measured below the gap by 3% on average."}, "notes": ["Spin–orbit coupling, which is left out, splits a partly filled f shell, and may change the gap and this spectrum markedly.", "The onsets share the error of HSE06's gap. We have no test on such magnets, and in our tests on four magnetic dioxides of actinides HSE06 missed the measured gap by 0.3 eV on average.", "The remaining notes are on the crystal's structure and ground state.", "Few compounds of Pa have been made, so a missing competing phase is likelier than usual.", "A partly filled 5f shell has several states in r²SCAN, and a calculation can end in one that is up to 0.1 eV per atom above the lowest, with another gap and another ranking of the magnetic orders.", "r²SCAN puts the filled 5f levels of protactinium too high and the empty ones too low, so the real gap may be much wider than r²SCAN's, as it was by 1.5 to 2 eV in our tests of three dioxides.", "The ground state's two gaps alone don't show whether spin–orbit coupling has inverted the bands.", "r²SCAN+rVV10 can choose the wrong magnetic order, or give one to a crystal that really has none."], "caution": "Some of these results are doubtful; see the notes after them.", "structure": {"cell": {"a": 3.915, "c": 28.01}, "sites": [["Pa", "6c", 0, 0, 0.215], ["O", "6c", 0, 0, 0.1298], ["Cl", "6c", 0, 0, 0.3846]], "relaxed_in": "r²SCAN+rVV10", "starting_structure": "a calculated one from the Alexandria database"}, "values": {"refractive_index_at_long_wavelengths": 3.34, "electronic_permittivity": 11.2, "refractive_index_at_589_nm": 2.73, "refractive_index_at_589_nm_by_polarisation": {"across c": 2.54, "along c": 3.18}, "birefringence_at_long_wavelengths": 0.631, "birefringence_at_589_nm": 0.723, "abbe_number": null, "onset_of_direct_absorption_at_1_per_μm_eV": 1.22, "onset_above_band_gap_eV": 0.06, "onset_of_direct_absorption_at_10_per_μm_eV": 1.3, "direct_absorption_at_589_nm_per_μm": 42, "efficiency_of_an_ideal_solar_cell_0.5_μm_thick_by_direct_absorption_percent": 31.2}, "ground_state": {"method": "r²SCAN+rVV10", "program": "dft", "energy_above_hull_meV_per_atom": 34, "magnetic_order": "antiferromagnetic"}, "notes_on_the_results": {"notes": ["Every transition is moved up by 1.01 eV, which makes the least direct gap 1.22 eV, as in HSE06. The band gap in HSE06 is 1.16 eV, and without phonons nothing is absorbed between the two.", "The transition across r²SCAN+rVV10's least direct gap is weak: its Kane energy 2|p|²/m is 0.04 eV, as a mean over polarisations (0.06 across c and 0.00 along c). No transition at that point up to 3.0 eV higher has a mean Kane energy of 1 eV. But absorption is strong just above that gap, so the transition across the least direct gap doesn't describe the edge.", "Some polarisation reaches 1 per μm at 1.22 eV, and at 1.36 eV all of them do, a spread of 0.15 eV. By axis, it is first reached at 1.22 eV across c and 1.29 eV along c.", "Up to 8 eV, the mean ε₂, smoothed by 0.1 eV, has peaks of 17 at 1.7 eV, 1.4 at 5.5 eV and 4.1 at 7.2 eV.", "Light of 589 nm lies above the direct gap, so the index there is the real part of a complex one, which we haven't tested and which can change fast with the wavelength. The mean index doesn't rise from 656 nm to 486, where it is 3.31 and 2.12, so it has no Abbe number.", "Sunlight (AM1.5G) offers 42.0 mA/cm² above the band gap of 1.16 eV, of which a film 500 nm thick on a mirror, with no reflection at its front, absorbs 39.2 by direct transitions. With only the radiative loss of a perfect absorber with that gap, a film's efficiency would be 31.2%. That is as uncertain as the absorption near the edge.", "The shift exceeds the gap that it corrects, so the strength of the absorption near the edge is uncertain. Where that absorption is strong, the index is uncertain too, even at long wavelengths. In a magnet one shift for all transitions is crude, and those within an ion's own shell, which colour many such crystals, are missing. Its magnetic order, with its orbitals, has less symmetry than the given structure, and so adds to any difference between polarisations. Domains, or warmth, would average that part out. Local fields would lower the index and the absorption most for light polarised perpendicular to its layers. In our tests on four layered semiconductors, that index less the one within the layers was 0.2 to 0.6 too high, so a large birefringence may be half the real one, and a small one many times too small or of the wrong sign. With Pa, spin–orbit coupling could lower the edge by anything from almost nothing to about 1.2 eV, and no value from this spectrum is corrected for that. If p, d or f levels of Pa form a band edge, spin–orbit coupling mixes them, which can brighten a weak or forbidden transition, though not one that parity forbids, and can shrink the spread between polarisations. r²SCAN+rVV10 misplaces the f levels of Pa, so the transitions from or to them are unreliable.", "The order of its spins splits polarisations that the given structure makes alike, so the spread of the onsets is unsure, and the birefringence may owe something to that order.", "The remaining notes are on the crystal's structure and ground state.", "Learned potentials relaxed some other structures of this formula and put them higher, and DFT didn't calculate them, so one may still be lower.", "The ground state's moments on protactinium are the spins alone, without the orbital moments that spin–orbit coupling brings. The real moments on protactinium, and their order, may be quite different, or they may vanish.", "In its magnetic order, a distortion strains the crystal by up to 0.5% and shifts atoms by up to 0.06 Å, which is averaged out in the structure that is given."]}, "run_times": {"this_property": ["HSE06 single point with band energies, 3 runs (24 atoms, 18 k-points, spin-polarised): from 27 min to 46 min (both of those: bands at 6 k-points) on 16 vCPUs (AMD EPYC), summing to 2.0 h.", "PBEsol+U single point, 2 runs (24 atoms, 6 k-points, spin-polarised): 23 s to 4.8 min each on 4 vCPUs.", "PBEsol+U search for the lowest filling of the orbitals (24 atoms, 6 k-points, spin-polarised, light settings): 11 min on 4 vCPUs (Intel Xeon).", "r²SCAN+rVV10 single point with independent-particle optics, 2 runs (24 atoms, 200 k-points, spin-polarised): 2.2 min (1 k-point for the optics, 126 empty bands) and 38 min (191 empty bands, k·p interpolation between the k-points) on 16 vCPUs.", "Together these used 43 vCPU-hours."]}}